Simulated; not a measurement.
{"formula": "C7H9ClN4O", "space_group": "P-1", "property": "refractive index and optical absorption", "method": {"name": "r²SCAN+rVV10 by independent particles, moved to HSE06's gap, without excitons, local fields, phonons or spin–orbit coupling", "program": "dft", "known_error": "In our tests on three crystals of molecules or rare-gas atoms the refractive index was 6 to 9% too high, partly because their relaxed cells are denser than the measured ones."}, "notes": ["Local fields, which are strong in a molecule or a molecular ion, would lower the index most along its bonds, and can halve the birefringence, though they hardly changed a carbonate's.", "The onsets rest on HSE06's gap, which is too narrow in such crystals, and leave out excitons, which lower a real edge and so take back much of that error, or reverse it. In our two tests, that gap lay 0.3 and 0.4 eV above the measured edge of absorption.", "Coordinates of k are in the reciprocal axes of the conventional cell.", "The remaining notes are on the crystal's structure and ground state.", "In a crystal of molecules, the gap in r²SCAN+rVV10 was typically 35 to 45% narrower than by G₀W₀ in our tests."], "structure": {"cell": {"a": 4.674, "b": 8.167, "c": 11.425, "alpha": 104.48, "beta": 94.71, "gamma": 103.41}, "sites": [["C", "2i", 0.0389, 0.159, 0.2895], ["C", "2i", 0.0998, 0.013, 0.3356], ["C", "2i", 0.1189, 0.1784, 0.1765], ["C", "2i", 0.0984, 0.5978, 0.8154], ["C", "2i", 0.1059, 0.7249, 0.6516], ["C", "2i", 0.192, 0.471, 0.8723], ["C", "2i", 0.3779, 0.9516, 0.1595], ["H", "2i", -0.0014, 0.3865, 0.8941], ["H", "2i", 0.1082, 0.0876, 0.6727], ["H", "2i", 0.178, 0.7219, 0.5632], ["H", "2i", 0.196, 0.0633, 0.4323], ["H", "2i", 0.286, 0.5172, 0.6614], ["H", "2i", 0.3382, 0.0926, 0.033], ["H", "2i", 0.3338, 0.545, 0.959], ["H", "2i", 0.312, 0.3921, 0.8145], ["H", "2i", 0.3793, 0.8413, 0.2989], ["O", "2i", 0.4633, 0.131, 0.8988], ["N", "2i", 0.0507, 0.2975, 0.1254], ["N", "2i", 0.1755, 0.6069, 0.7057], ["N", "2i", 0.2742, 0.0734, 0.1142], ["N", "2i", 0.3082, 0.9348, 0.2676], ["Cl", "2i", 0.4896, 0.6685, 0.4006]], "relaxed_in": "r²SCAN+rVV10", "starting_structure": "a measured one from the Crystallography Open Database"}, "values": {"refractive_index_at_long_wavelengths": 1.77, "electronic_permittivity": 3.14, "refractive_index_at_589_nm": 1.81, "refractive_index_at_589_nm_by_polarisation": {"at 47° from a": 1.55, "at 23° from c": 1.85, "at 43° from a": 2.01}, "birefringence_at_long_wavelengths": 0.407, "birefringence_at_589_nm": 0.455, "abbe_number": 25, "onset_of_direct_absorption_at_1_per_μm_eV": 4.27, "onset_above_band_gap_eV": 0.08, "onset_of_direct_absorption_at_10_per_μm_eV": 4.34, "direct_absorption_at_589_nm_per_μm": 0, "efficiency_of_an_ideal_solar_cell_0.5_μm_thick_by_direct_absorption_percent": 0.0}, "ground_state": {"method": "r²SCAN+rVV10", "program": "dft", "energy_above_hull_meV_per_atom": 141, "magnetic_order": "none"}, "notes_on_the_results": {"notes": ["Every transition is moved up by 0.90 eV, which makes the least direct gap 4.27 eV, as in HSE06. The band gap in HSE06 is 4.20 eV, and without phonons nothing is absorbed between the two.", "The transition across r²SCAN+rVV10's least direct gap, at the zone-boundary point k = (0.5, −0.5, 0), is forbidden or nearly so: its Kane energy 2|p|²/m is under 0.01 eV. The first transition at that point whose mean Kane energy is 1 eV or more lies 1.11 eV higher. But absorption is strong just above that gap, so the transition across the least direct gap doesn't describe the edge.", "Some polarisation reaches 1 per μm at 4.27 eV, and at 4.36 eV all of them do, a spread of 0.10 eV. The first polarisation lies at 38° from b and the last at 34° from c, 89° apart.", "Up to 11 eV, the mean ε₂, smoothed by 0.1 eV, has peaks of 1.9 at 4.9 eV, 3.4 at 5.4 eV, 3.3 at 6.8 eV and 2.3 at 8.3 eV.", "The remaining notes are on the crystal's structure and ground state.", "Its volume ends 7% smaller than in the measured structure from which it began. The calculation leaves out thermal and zero-point expansion."]}, "run_times": {"this_property": ["HSE06 single point with band energies (44 atoms, 16 k-points, bands at 5 k-points): 19 s on 16 vCPUs (AMD EPYC).", "r²SCAN+rVV10 single point with independent-particle optics (44 atoms, 48 k-points, 24-point k-mesh for the optics, 172 bands, k·p interpolation between the k-points): 24 s on 16 vCPUs (AMD EPYC).", "r²SCAN+rVV10 single point with independent-particle optics (44 atoms, 48 k-points, 1 k-point for the optics, 61 empty bands): 19 s on 16 vCPUs (AMD EPYC).", "Together these used 17 vCPU-minutes."]}}